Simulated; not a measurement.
{"formula": "SrNiGe2", "space_group": "R-3m", "property": "plasma frequency and Fermi velocity", "method": {"name": "r²SCAN", "program": "The DFT code and BoltzTraP2 26.3.1", "known_error": "In our tests on 28 metals, its plasma frequencies missed the measured ones by 13% in the median and were mostly too high, most of all in the magnets Fe and FeSn, at 1.7 and 2.6 times the measured."}, "notes": ["BoltzTraP2 interpolated the bands from 264 irreducible k-points. The sums over the Fermi surface are at 300 K, without spin–orbit coupling. The plasma frequency is Drude's, unscreened. All electrons are taken to have one mean free path λ, which isn't calculated. Correlations that make electrons heavier are left out."], "structure": {"cell": {"a": 4.032, "c": 17.232}, "sites": [["Sr", "3a", 0, 0, 0], ["Ni", "3b", 0, 0, 0.5], ["Ge", "6c", 0, 0, 0.2097]], "relaxed_in": "r²SCAN", "starting_structure": "a calculated one from the Alexandria database"}, "values": {"plasma_frequency_eV": 4.56, "rms_fermi_velocity_1e5_m_per_s": 7.24, "resistivity_times_mean_free_path_1e-16_ohm_m2": 17.5, "lowest_plasma_frequency_eV": 3.31, "highest_plasma_frequency_eV": 5.07, "resistivity_times_mean_free_path_along_best_axis_1e-16_ohm_m2": 14.4, "resistivity_times_mean_free_path_along_worst_axis_1e-16_ohm_m2": 30.6}, "ground_state": {"method": "r²SCAN", "program": "dft", "energy_above_hull_meV_per_atom": 16, "magnetic_order": "none"}, "notes_on_the_results": {"notes": ["The plasma frequency is 5.07 eV in the ab plane and 3.31 along c, with a root mean square of 4.56. On their own k-mesh, these sums have 0.31 states per eV and atom at the Fermi level.", "The resistivity times λ is 14.4 × 10⁻¹⁶ Ω m² in the ab plane and 30.6 along c, with a harmonic mean of 17.5.", "The remaining notes are on the crystal's structure and ground state.", "The crystal lies 16 meV per atom above another structure of this formula, one from the Materials Project in space group Cmcm."]}, "run_times": {"this_property": ["r²SCAN single point with band energies, 3 runs (4 atoms, 675 k-points): from 11 s (bands at 133 k-points) to 20 s (bands at 320 k-points) on 4 vCPUs (AMD EPYC), summing to 47 s.", "BoltzTraP2, band interpolation and Boltzmann transport, 2 runs (4 atoms, 4 bands): 7 s (133 irreducible k-points) and 8 s (264 irreducible k-points) on 4 vCPUs (AMD EPYC).", "Together these used 4.1 vCPU-minutes."]}}